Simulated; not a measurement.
{"formula": "Ti2MnIr2AgGa2", "space_group": "P-4m2", "property": "magnetic ground state among collinear orders", "method": {"name": "r²SCAN", "program": "dft", "known_error": "On metals of V to Ni other than oxides and halides in our tests, it told rightly whether a magnet has a net moment or is an antiferromagnet in 82 of 96, made strong magnets' net moments 14% too large on average, and gave moments to 13 of 22 that have no magnetic order. Its competing phases and elements may have used any of our builds. Put on one zero, their energies agreed within 0.13 meV per atom in nine of ten, but about one magnetic run in fifty ended in another state."}, "notes": ["The moments are spins alone, and a site's is that within a sphere whose radius is about 0.4 of its atom's shortest bond.", "The values with spin–orbit coupling rest on a further run, with no atom moved and the spins started along c. All the others leave it out.", "Plain r²SCAN's moments in the antiferromagnetic metals that we tested were about right where the measured ones are large, but 1 to 2 μB too high where those are about 2 μB or less. Plain r²SCAN also gives moments, small or large, to many metals that have no magnetic order."], "caution": "Some of these results are doubtful; see the notes after them.", "structure": {"cell": {"a": 4.433, "c": 6.001}, "sites": [["Ti", "2g", 0, 0.5, 0.2439], ["Mn", "1a", 0, 0, 0], ["Ir", "1b", 0.5, 0.5, 0], ["Ir", "1d", 0, 0, 0.5], ["Ag", "1c", 0.5, 0.5, 0.5], ["Ga", "2g", 0, 0.5, 0.755]], "relaxed_in": "r²SCAN", "starting_structure": "a calculated one from the Open Quantum Materials Database"}, "values": {"magnetic_order": "antiferromagnetic", "kind_of_order_is_decided_in_this_method": true, "net_moment_μB_per_formula_unit": 0.0, "site_moments_μB": {"Mn": [3.51, -3.51]}, "with_spin_orbit": {"sizes_of_spin_moments_μB": {"Mn": 3.53}}, "without_it_on_the_same_k_points": {"sizes_of_spin_moments_μB": {"Mn": 3.53}}, "list_of_orders": [{"order": "the ground state's order (spins opposed in all of the Mn–Mn pairs at 4.43 Å and all at 6.00 Å)", "energy_meV_per_magnetic_atom": -85}, {"order": "spins opposed in all of the Mn–Mn pairs at 4.43 Å and none at 6.00 Å", "energy_meV_per_magnetic_atom": -47}, {"order": "spins opposed in none of the Mn–Mn pairs at 4.43 Å and all at 6.00 Å", "energy_meV_per_magnetic_atom": -16.8}, {"order": "parallel spins", "energy_meV_per_magnetic_atom": 0}]}, "ground_state": {"method": "r²SCAN", "program": "dft", "energy_above_hull_meV_per_atom": 130}, "notes_on_the_results": {"notes": ["By their coarse meshes of k-points, the list's energies can be several meV off.", "Spins are opposed in all of the Mn–Mn pairs at 4.43 Å and in all at 6.00 Å. The spins form alternating (111) layers, 2.8 Å apart.", "This is the lowest state found from 11 collinear starts. The list's distances and energies, per Mn, are from rougher runs with fewer k-points, on one structure close to the final one. With the two compared states relaxed and with the full k-points, this state lies 65 meV per Mn below parallel spins. The list leaves out further states, from +76 up."]}}